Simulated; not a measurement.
{"material": "amorphous Hf₆₇Zr₂₅Al₈ oxide", "nominal_atomic_percent": {"Al": 2.7, "Hf": 22.64, "O": 66.22, "Zr": 8.45}, "how_its_cells_were_made": "The learned potential PET-MAD-S 1.6 cooled 6 melts of about 100 atoms (starting temperature 4300 to 4500 K) at 95 to 98 K/ps, with its pressure corrected to DFT's, to 45% of their starting temperature, and then to 300 K in a few ps. VASP, in r²SCAN+rVV10 without spin, then relaxed each glass's atoms and volume at 0 K. Springs kept the hot anions from pairing. So fast a quench leaves more disorder than a real glass has, and the composition may really crystallise or unmix.", "cell": "Number 3 of 6. One cell's values scatter about the glass's.", "atoms_in_the_cell": {"Al": 2, "Hf": 23, "O": 67, "Zr": 9}, "structure": {"method": "A learned potential's quench, last relaxed in r²SCAN+rVV10 by our DFT code.", "cubic_cell_side_angstrom": 10.885, "positions_angstrom": {"Al": [[8.58, 3.92, 8.6], [4.94, 0.83, 6.42]], "Hf": [[10.6, 6.63, 6.35], [3.44, 3.04, 9.07], [0.61, 3.39, 7.89], [7.24, 6.92, 7.15], [3.3, 7.78, 3.13], [7.33, 8.45, 10.27], [3.62, 6.09, 5.99], [9.25, 0.54, 8.29], [10.71, 6.96, 0.73], [1.12, 5.46, 3.22], [0.67, 9.59, 2.04], [1.84, 0.0, 9.98], [8.48, 9.94, 2.41], [3.33, 0.11, 3.98], [8.54, 2.01, 0.4], [2.07, 6.4, 8.62], [6.16, 9.63, 4.83], [8.86, 6.94, 3.7], [6.92, 2.05, 3.84], [10.37, 8.5, 9.02], [5.73, 0.99, 9.42], [10.44, 1.06, 4.85], [7.61, 5.04, 1.15]], "O": [[3.62, 5.85, 2.36], [3.5, 7.45, 7.41], [6.65, 6.6, 0.29], [8.92, 2.29, 4.29], [6.11, 1.04, 0.61], [2.36, 2.61, 7.26], [1.42, 2.06, 9.55], [5.04, 2.18, 7.63], [6.8, 3.75, 5.04], [2.16, 6.59, 4.55], [1.61, 0.15, 1.04], [5.56, 4.6, 1.38], [5.59, 9.79, 10.17], [4.2, 8.24, 1.27], [7.03, 9.03, 1.3], [9.89, 4.73, 7.46], [2.12, 9.47, 3.45], [3.5, 6.46, 9.98], [7.73, 1.36, 9.43], [10.25, 10.69, 3.27], [5.72, 5.84, 6.24], [1.58, 1.06, 4.53], [0.1, 10.57, 8.83], [4.66, 6.95, 4.39], [0.44, 6.68, 9.73], [0.08, 2.84, 5.89], [9.57, 0.25, 6.36], [1.79, 3.67, 3.43], [3.1, 3.25, 0.46], [9.3, 5.9, 1.89], [8.52, 9.65, 8.99], [5.45, 10.68, 7.8], [3.95, 4.29, 5.11], [8.39, 4.02, 10.41], [7.94, 3.01, 7.15], [2.91, 9.39, 9.2], [9.74, 8.37, 2.14], [8.94, 0.11, 0.83], [1.66, 4.42, 9.34], [1.55, 5.36, 6.83], [5.32, 3.01, 10.01], [7.12, 5.76, 3.14], [7.23, 5.12, 8.23], [10.34, 7.73, 4.78], [0.81, 7.83, 7.57], [6.29, 8.52, 6.43], [9.17, 7.47, 7.6], [3.68, 1.02, 9.79], [6.2, 7.64, 8.81], [0.43, 8.94, 0.05], [8.42, 6.02, 5.6], [4.07, 0.77, 2.19], [6.85, 0.13, 3.04], [7.73, 8.62, 3.97], [1.32, 7.47, 2.14], [4.22, 10.19, 5.66], [6.45, 0.73, 5.42], [9.09, 7.54, 10.43], [4.75, 9.42, 3.36], [9.89, 2.51, 8.77], [0.79, 5.14, 1.18], [4.07, 4.66, 7.88], [7.6, 2.95, 1.92], [10.38, 2.45, 0.94], [10.39, 5.16, 4.4], [3.97, 1.7, 5.15], [5.24, 2.93, 3.17]], "Zr": [[8.96, 3.95, 5.59], [5.32, 5.0, 3.6], [4.63, 8.91, 8.31], [5.93, 4.01, 7.07], [4.62, 6.37, 0.6], [2.38, 2.91, 5.23], [4.84, 2.57, 1.17], [1.11, 3.34, 0.34], [5.31, 10.12, 1.41]]}}, "density": {"method": "The volume that VASP's r²SCAN+rVV10 gave after the learned potential's quench.", "known_error": "It was 4% from the measured density (root mean square) in 45 oxide glasses and dense films.", "g_per_cm3": 7.79}, "thermal_conductivity": {"method": "Calculated by the harmonic theory of Allen and Feldman, in r²SCAN+rVV10 without spin, by our plane-wave PAW DFT code. That relaxed the cell's atoms again at its volume, to 0.003 eV/Å, and found its force constants by perturbation theory, at 500 eV and Γ. They were interpolated to 4×4×4 wavevectors, with the long-ranged forces of the Born charges. A mode's diffusivity sums its couplings to the others by the heat flux, and we gave that sum's delta function a Gaussian's standard deviation of 1.1 meV, which is four spacings of the lower half of the modes. The modes have Bose–Einstein statistics, and the structure is frozen at every temperature. Anharmonicity, the long free paths of sound waves, any electrons' heat and a film's interfaces are left out.", "known_error": "It usually reads low, and it failed its check on films. For about 55 bulk oxide glasses at room temperature, it gave a median 0.8 of the measured value, and 0.65 to 1.1 for eight in ten. About a quarter of those were measured as diffusivities, which we multiplied by our own heat capacities. For 19 oxide and nitride films the median was 0.8 too, but that range was 0.5 to 1.6, and it predicted the changes between one laboratory's films no better than assuming none. In–Zn and In–Ga–Zn oxides read 0.45 to 0.75, and no oxide of Hf or Zr could be checked. Other temperatures are nearly unchecked, and the cold values can be much lower still, as Si₃N₄'s was at 100 K.", "at_300_k_w_per_m_k": 0.816, "along_x_y_and_z_at_300_k_w_per_m_k": [0.813, 0.81, 0.824], "by_temperature_w_per_m_k": {"100 K": 0.39, "150 K": 0.543, "200 K": 0.663, "250 K": 0.752, "300 K": 0.816, "400 K": 0.897, "500 K": 0.943, "600 K": 0.97}}, "dielectric_response": {"method": "Perturbation theory in r²SCAN+rVV10 by our DFT code, on a shifted 2×2×2 mesh, with the ions' part from the harmonic modes at Γ. One soft mode can dominate that part in a cell.", "known_error": "These weren't themselves checked against measurements. In 356 oxide cells both constants were a median 2% above those of a method in VASP, whose static constant erred by about 25% against measured oxides. That one was 1.6 to 1.8 times too high for five of nine films with much La or Zr, and only 0.4 to 0.6 of the four highest measured constants, those of Nb₂O₅, SrTa₂O₆, LaLuO₃ and a bismuth borate.", "electronic_dielectric_constant": 4.24, "static_dielectric_constant": 19.2, "mean_born_charges_e": {"Al": 3.0, "Hf": 4.92, "O": -2.45, "Zr": 5.0}}, "run_times": ["r²SCAN+rVV10 relaxation, perturbation theory with a field and Allen–Feldman sums in our DFT code (101 atoms): 1,263 s on 16 vCPUs (AMD EPYC)."]}